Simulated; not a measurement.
{"formula": "Rb3Ca2Br7", "space_group": "I4/mmm", "property": "orbital make-up of the electronic states", "method": {"name": "r²SCAN+rVV10, with Löwdin's projections of the states", "program": "our DFT code", "known_error": "In our tests on 61 crystals, our DFT code and VASP agreed within 0.05 eV on a centre and 1 point on a share nine times in ten, but another choice of orbitals often changes a share by 10 to 60% of itself, and typically moves a centre by 0.1 eV, or by 0.3 for an early metal's d and 0.7 for a metal's p."}, "notes": ["Our DFT code projects the states on free atoms' orbitals, made orthogonal by Löwdin's method, and our own script averages over energy, so counts and shares are approximate.", "A shell's centre is the mean energy of the middle 80% of its filled states, over all its element's atoms, and its marks are the means around their 10% and 90% points. Its count includes its share of the bonds, so a formally empty shell has one too.", "Energies are from the valence-band top, and states are counted down to −17 eV. A shell may have gaps between its marks, so its centre is a mean and needn't be a level. Weight in a distant band can pull a mark far out, and the centre too.", "The shares of the highest filled and the lowest empty state are means over any states that are degenerate with them. Those within 0.3 eV can differ, since a flatter band nearby can outweigh that state.", "The empty d shell of Ca is projected on for the shares, and not for the counts.", "The d shell of Ca is wide enough to take in part of the neighbours' states, so its weight in the filled states can be too high.", "These states are calculated without spin–orbit coupling, which would split Br 4p and Rb 4p.", "The remaining notes are on the crystal's structure and ground state.", "The gap of a halide in r²SCAN+rVV10 is typically 25 to 35% too narrow, by our tests."], "caution": "Some of these results are doubtful; see the notes after them.", "structure": {"cell": {"a": 5.605, "c": 28.167}, "sites": [["Rb", "2a", 0, 0, 0], ["Rb", "4e", 0, 0, 0.1803], ["Ca", "4e", 0, 0, 0.3985], ["Br", "2b", 0, 0, 0.5], ["Br", "4e", 0, 0, 0.2988], ["Br", "8g", 0, 0.5, 0.0964]], "relaxed_in": "r²SCAN+rVV10", "starting_structure": "a calculated one, made by putting other elements into a structure from the Materials Project or the Crystallography Open Database and relaxing it with the learned potential PET-OMat"}, "values": {"filled_shells": {"Rb 4p": {"electrons_per_atom": 6.0, "centre_eV": -9.37, "lower_mark_eV": -9.6, "upper_mark_eV": -9.3}, "Br 4p": {"electrons_per_atom": 5.8, "centre_eV": -1.08, "lower_mark_eV": -2.1, "upper_mark_eV": -0.3}}, "shares_within_0.3_eV_of_the_valence_band_top_percent": {"Br 4p": 99, "Ca 3d": 1, "the rest": 1}, "shares_within_0.3_eV_of_the_conduction_band_bottom_percent": {"Br 4p": 2, "Ca 3d": 1, "the rest": 97}, "shares_of_the_highest_filled_state_percent": {"Br 4p": 100}, "shares_of_the_lowest_empty_state_percent": {"the rest": 100}}, "ground_state": {"method": "r²SCAN+rVV10", "program": "our DFT code", "energy_above_hull_meV_per_atom": 35, "magnetic_order": "none"}, "notes_on_the_results": {"notes": ["The highest energy at which Rb 4p holds most of the states is −9.25 eV, and the next band begins 6.20 eV above that.", "The rest of the states lies in shells that aren't named, such as most elements' outer s, or in no orbital, as between the atoms. At the conduction-band bottom it is so large that the named shells are a poor description. Most metals' empty p shells aren't projected on, so their neighbours' counts and shares take in part of that weight."]}, "run_times": {"this_property": ["Our DFT code, r²SCAN+rVV10 single point with density of states, 2 runs (12 atoms, 5×5×5 k-mesh, 10×10×10 k-mesh for the density of states): 25 to 35 s each on 16 vCPUs.", "Of these, the runs added for the analysis of the shells (methods run: r²SCAN+rVV10) used 9.3 vCPU-minutes.", "Of these, the runs added for the analysis of the band edges (methods run: r²SCAN+rVV10) used 6.7 vCPU-minutes.", "A calculation may also rest on runs that weren't added for it."]}}